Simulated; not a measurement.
{"formula": "Zn2GeSiAs4", "space_group": "I-42m", "property": "lattice thermal conductivity", "of": {"temperature_K": 300}, "method": {"name": "the phonons' Boltzmann equation with three-phonon, four-phonon and isotope scattering but none by electrons, and wave-like tunnelling between branches, on forces from r²SCAN", "program": "The DFT code, phono3py 4.13 and FourPhonon 1.3, with our own scripts for the force constants", "known_error": "In our test of r²SCAN near 300 K on 44 crystals that are bonded in three dimensions, it lay typically 13% above single crystals' measured values and 50% above polycrystals', and one in ten was off by a factor of 2. None of those was a metal or a magnet, or held hydrogen."}, "notes": ["Ge and Si are ordered here on sites with like surroundings, over which a real sample may mix them at random. The conductivity is the ordered model's. Scattering by disorder is left out, so the disordered alloy's may be several times lower, above all where it mixes unlike masses.", "The conductivity is a mean over directions, for the perfect lattice as it is at 0 K, whether or not that survives to this temperature.", "The force constants were fitted to the forces in 140 randomly displaced supercells, without the long-range forces of Born charges, which need a gap.", "In r²SCAN the crystal has no gap, or one of under 0.1 eV. Heat that electrons carry, which is most of a good metal's, is left out, and so is their scattering of phonons. In our test, InAs, InSb and black phosphorus, whose calculated gaps are under 0.1 eV, came within 13% of their measured conductivities. Cu, TiC and θ-TaN came within 15% of the lattice's part in published calculations that have that scattering, but W was 4 times as high. Al was about 2 to 3.5 times as high as published even without it. TiN, HfN, TaC and NbC, which were checked for their high values, were 4 to 9 times as high as published lattice parts.", "The strongest bonds set the cubic forces' share, which says little of a loosely held atom.", "The carriers' medians are weighted by the heat that each mode carries, and that of the free path needn't be the product of the other two. These medians follow whichever modes still carry the heat, so more scattering can raise them.", "Branches are counted from the lowest at each wavevector.", "The phonons' mesh has 1,210 wavevectors, and a listed mode's share of the heat is that of all its equivalent wavevectors together. The modes nearest Γ also stand for the longer waves that the mesh misses, so their shares, and those of the lowest frequencies, depend on the mesh.", "Tunnelling between branches is in the conductivity, and is left out of the shares of the heat and of the medians.", "The grains' walls are taken to scatter every phonon. The values by axis within one grain have the bulk crystal's tunnelling.", "The heat capacity and the diffusivity too are the vibrations' alone.", "The supercells' electrons are smeared by 0.2 eV, which weakens any anomaly that comes from the Fermi surface.", "Wavevectors q are in the reciprocal axes of the conventional cell."], "caution": "The crystal's structure or ground state is in some doubt; see the notes after the results.", "structure": {"cell": {"a": 5.563, "c": 11.353}, "sites": [["Zn", "4d", 0, 0.5, 0.25], ["Ge", "2a", 0, 0, 0], ["Si", "2b", 0, 0, 0.5], ["As", "8i", 0.2434, 0.2434, 0.3743]], "relaxed_in": "r²SCAN", "starting_structure": "a calculated one from the Alexandria database"}, "values": {"conductivity_W_per_m_K": 23, "conductivity_by_axis_W_per_m_K": {"a": 25, "b": 25, "c": 19}, "isotopically_pure_conductivity_W_per_m_K": 24, "conductivity_in_100_nm_grains_W_per_m_K": 8.6, "conductivity_by_axis_within_one_100_nm_grain_W_per_m_K": {"a": 9.5, "b": 9.5, "c": 6.7}, "frequency_below_which_heat_is_carried_in_100_nm_grains_cm-1": {"50%": 73, "90%": 163}, "percent_of_heat_by_the_lowest_three_branches_in_100_nm_grains": 54, "lattice_thermal_diffusivity_mm2_per_s": 13, "isochoric_heat_capacity_MJ_per_m3_K": 1.73, "heat_carriers": {"median_free_path_nm": 240, "median_speed_km_per_s": 2.6, "median_lifetime_ps": 85, "percent_of_heat_capacity_that_carries_half_the_heat": 1.0}, "frequency_below_which_heat_is_carried_cm-1": {"50%": 50, "90%": 107}, "percent_of_heat_by_frequency_cm-1": {"0 to 20": 11, "20 to 40": 25, "40 to 60": 27, "60 to 80": 16, "80 to 100": 8, "100 to 120": 5, "120 to 140": 2, "140 to 160": 1, "over 160": 4}, "percent_of_heat_by_branch": {"1": 28, "2": 25, "3": 25, "4": 2, "5": 2, "6": 3, "7 to 24": 14}, "modes_that_carry_the_most_heat": [{"branch": 3, "at": "q = (1/11, 0, 0)", "equivalent_wavevectors": 4, "frequency_cm-1": 26, "speed_km_per_s": 4.7, "lifetime_ps": 410, "percent_of_heat": 5.7}, {"branch": 3, "at": "q = (1/11, 0, 1/5)", "equivalent_wavevectors": 8, "frequency_cm-1": 41, "speed_km_per_s": 4.9, "lifetime_ps": 130, "percent_of_heat": 3.4}, {"branch": 1, "at": "q = (1/11, 0, 1/5)", "equivalent_wavevectors": 8, "frequency_cm-1": 19, "speed_km_per_s": 2.4, "lifetime_ps": 540, "percent_of_heat": 3.3}, {"branch": 2, "at": "q = (1/11, 0, 0)", "equivalent_wavevectors": 4, "frequency_cm-1": 18, "speed_km_per_s": 3.2, "lifetime_ps": 470, "percent_of_heat": 3.0}, {"branch": 3, "at": "q = (1/11, 1/11, 0)", "equivalent_wavevectors": 4, "frequency_cm-1": 40, "speed_km_per_s": 5.0, "lifetime_ps": 180, "percent_of_heat": 2.4}, {"branch": 3, "at": "q = (1/11, 1/11, 1/5)", "equivalent_wavevectors": 8, "frequency_cm-1": 52, "speed_km_per_s": 5.2, "lifetime_ps": 85, "percent_of_heat": 2.2}, {"branch": 3, "at": "q = (0, 0, 1/5)", "equivalent_wavevectors": 2, "frequency_cm-1": 29, "speed_km_per_s": 4.8, "lifetime_ps": 250, "percent_of_heat": 2.0}, {"branch": 2, "at": "q = (1/11, 0, 1/5)", "equivalent_wavevectors": 8, "frequency_cm-1": 26, "speed_km_per_s": 3.2, "lifetime_ps": 160, "percent_of_heat": 1.8}], "heat_capacity_weighted_anharmonic_linewidth_percent_of_frequency": 0.58, "cubic_forces_at_classical_thermal_displacements_percent_of_harmonic": 17, "four_phonon_percent_of_heat_carrying_phonons_scattering": 10, "tunnelling_percent_of_conductivity": 1}, "ground_state": {"method": "r²SCAN", "program": "dft", "energy_above_hull_meV_per_atom": 35, "magnetic_order": "none"}, "notes_on_the_results": {"notes": ["The conductivity would be 12% higher without four-phonon scattering, and 2% lower in the relaxation-time approximation.", "Our own correction for the longest sound waves, which phono3py's mesh samples poorly, gives 12% of the conductivity.", "By the fitted force constants, the lowest optical mode at Γ is 79 cm⁻¹, moving the atoms mostly perpendicular to c, with 48% of its kinetic energy on As, 29% on Zn and 18% on Ge; and the lowest mode of the waves that double the cell, at q = (1/2, 1/2, 0), is 55 cm⁻¹, moving the atoms mostly perpendicular to c, with 53% of its kinetic energy on Zn and 47% on As.", "A separate calculation of its harmonic spectrum, by frozen waves, found no imaginary mode at its own wavevectors.", "The remaining notes are on the crystal's structure and ground state.", "In r²SCAN, a gap as narrow as this crystal's is often half the real one, or less."]}, "run_times": {"this_property": ["Drawing of randomly displaced supercells: 1 s on 4 vCPUs (Intel Xeon).", "r²SCAN single point, 144 runs: from 15 s (24 atoms, 32 k-points) to 66 s (24 atoms, 75 k-points) on 16 vCPUs, summing to 58 min.", "phono3py and FourPhonon, phonon Boltzmann transport with three-phonon scattering and randomly sampled four-phonon processes, after a fit of force constants to given forces (8 atoms, 1,210 three-phonon q-points): 2.8 min on 16 vCPUs (Intel Xeon).", "Together these used 16 vCPU-hours."]}}